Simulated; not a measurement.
{"formula": "Sc5Pd2Pt5", "space_group": "C2/m", "property": "orbital make-up of the electronic states", "method": {"name": "r²SCAN, with Löwdin's projections of the states", "program": "our DFT code", "known_error": "In our tests on 61 crystals, our DFT code and VASP agreed within 0.05 eV on a centre and 1 point on a share nine times in ten, but another choice of orbitals often changes a share by 10 to 60% of itself, and typically moves a centre by 0.1 eV, or by 0.3 for an early metal's d and 0.7 for a metal's p."}, "notes": ["Our DFT code projects the states on free atoms' orbitals, made orthogonal by Löwdin's method, and our own script averages over energy, so counts and shares are approximate.", "A shell's centre is the mean energy of the middle 80% of its filled states, over all its element's atoms, and its marks are the means around their 10% and 90% points. Its count includes its share of the bonds, so a formally empty shell has one too.", "Energies are from the Fermi level, and states are counted down to −12 eV, or −17 for Sc 3d. A shell may have gaps between its marks, so its centre is a mean and needn't be a level. Weight in a distant band can pull a mark far out, and the centre too.", "Densities of states are of both spins, and are converged to about 5%, except beside narrow peaks and in dips. Those at the Fermi level are averaged over about 0.1 eV, so beside a steep edge they take in its tail.", "The rest of the states lies in shells that aren't named, such as most elements' outer s, or in no orbital, as between the atoms. Most metals' empty p shells aren't projected on, so their neighbours' counts and shares take in part of that weight.", "The d shell of Sc is wide enough to take in part of the neighbours' states, so its weight in the filled states and at the Fermi level can be too high.", "These states are calculated without spin–orbit coupling, which would split Pt 5d."], "values": {"filled_shells": {"Sc 3d": {"electrons_per_atom": 1.8, "centre_eV": -2.95, "lower_mark_eV": -5.1, "upper_mark_eV": -0.4}, "Pd 4d": {"electrons_per_atom": 9.3, "centre_eV": -3.27, "lower_mark_eV": -4.7, "upper_mark_eV": -1.8}, "Pt 5d": {"electrons_per_atom": 9.0, "centre_eV": -3.59, "lower_mark_eV": -5.0, "upper_mark_eV": -1.7}}, "states_at_the_fermi_level_per_eV_per_atom": 0.48, "mean_states_per_eV_per_atom_in_ranges_from_the_fermi_level": {"−1.5 to 0 eV": 0.49, "−0.3 to 0 eV": 0.49, "0 to 0.3 eV": 0.49, "0 to 1.5 eV": 0.75}, "shares_at_the_fermi_level_percent": {"Sc 3d": 44, "Pt 5d": 17, "Pd 4d": 8, "the rest": 31}, "states_at_the_fermi_level_per_eV_per_atom_of_its_element": {"Sc 3d": 0.52, "Pd 4d": 0.22, "Pt 5d": 0.2}}, "structure": {"cell": {"a": 8.04, "b": 4.603, "c": 11.246, "beta": 87.91}, "sites": [["Sc", "2a", 0, 0, 0], ["Sc", "4i", 0.3433, 0, 0.8374], ["Sc", "4i", 0.3053, 0, 0.3639], ["Pd", "4i", -0.0193, 0, 0.2492], ["Pt", "2c", 0, 0, 0.5], ["Pt", "4i", 0.3695, 0, 0.6076], ["Pt", "4i", 0.3266, 0, 0.0951]], "relaxed_in": "r²SCAN", "starting_structure": "a calculated one from the Alexandria database"}, "ground_state": {"method": "r²SCAN", "program": "our DFT code", "energy_above_hull_meV_per_atom": 71, "magnetic_order": "none"}, "notes_on_the_results": {"notes": ["Within 1.5 eV of the Fermi level the density of states, per eV and atom and averaged over about 0.1 eV, is highest (1.14) at +1.40 eV. Within 1.5 eV of the Fermi level it is lowest (0.33) at −0.90 eV."]}, "run_times": {"this_property": ["Our DFT code, r²SCAN single point with density of states (12 atoms, 324 k-points, 1,734-point k-mesh for the density of states): 59 s on 16 vCPUs (AMD EPYC)."]}}